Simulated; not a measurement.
{"formula": "GeSi2Se6", "space_group": "C2/c", "property": "lattice thermal conductivity", "of": {"temperature_K": 600}, "method": {"name": "the phonons' Boltzmann equation with three-phonon, four-phonon and isotope scattering, and wave-like tunnelling between branches, on forces from r²SCAN+rVV10", "program": "The DFT code, phono3py 4.13 and FourPhonon 1.3, with our own scripts for the force constants", "known_error": "In our test of r²SCAN near 300 K on 44 crystals that are bonded in three dimensions, it lay typically 13% above single crystals' measured values and 50% above polycrystals', and one in ten was off by a factor of 2."}, "notes": ["Ge and Si are ordered here on sites with like surroundings, over which a real sample may mix them at random. The conductivity is the ordered model's. Scattering by disorder is left out, so the disordered alloy's may be several times lower, above all where it mixes unlike masses.", "The conductivity is a mean over directions, for the perfect lattice as it is at 0 K, whether or not that survives to this temperature.", "The force constants were fitted to the forces in 78 randomly displaced supercells, with Born charges found by perturbation theory with r²SCAN.", "The strongest bonds set the cubic forces' share, which says little of a loosely held atom.", "The carriers' medians are weighted by the heat that each mode carries, and that of the free path needn't be the product of the other two. These medians follow whichever modes still carry the heat, so more scattering can raise them.", "Branches are counted from the lowest at each wavevector.", "The phonons' mesh has 450 wavevectors, and a listed mode's share of the heat is that of all its equivalent wavevectors together. The modes nearest Γ also stand for the longer waves that the mesh misses, so their shares, and those of the lowest frequencies, depend on the mesh. The four-phonon rates are sampled at random, so the lifetime and share of a mode that is scattered mostly that way can be far off.", "Tunnelling between branches is in the conductivity, and is left out of the shares of the heat and of the medians.", "An element's sites are numbered in the order in which the structure lists them.", "Wavevectors q are in the reciprocal axes of the conventional cell.", "The remaining notes are on the crystal's structure and ground state.", "The gap in r²SCAN+rVV10 is typically 20 to 30% too narrow, by our tests."], "structure": {"cell": {"a": 13.067, "b": 13.271, "c": 6.034, "beta": 116.63}, "sites": [["Ge", "4e", 0, 0.2022, 0.25], ["Si", "8f", 0.2113, 0.4179, 0.3449], ["Se", "8f", 0.1038, 0.0911, 0.5918], ["Se", "8f", 0.1214, 0.2808, 0.1062], ["Se", "8f", 0.1524, 0.4294, 0.646]], "relaxed_in": "r²SCAN+rVV10", "starting_structure": "a calculated one from the Alexandria database"}, "values": {"conductivity_W_per_m_K": 0.94, "conductivity_by_axis_W_per_m_K": {"a": 1.1, "b": 0.85, "c": 0.86}, "principal_conductivities_W_per_m_K": [0.85, 0.85, 1.1], "isotopically_pure_conductivity_W_per_m_K": 0.95, "conductivity_in_100_nm_grains_W_per_m_K": 0.79, "conductivity_by_axis_within_one_100_nm_grain_W_per_m_K": {"a": 0.89, "b": 0.74, "c": 0.71}, "frequency_below_which_heat_is_carried_in_100_nm_grains_cm-1": {"50%": 35, "90%": 128}, "percent_of_heat_by_the_lowest_three_branches_in_100_nm_grains": 62, "lattice_thermal_diffusivity_mm2_per_s": 0.61, "isochoric_heat_capacity_MJ_per_m3_K": 1.55, "heat_carriers": {"median_free_path_nm": 14, "median_speed_km_per_s": 1.8, "median_lifetime_ps": 8.0, "percent_of_heat_capacity_that_carries_half_the_heat": 0.69}, "frequency_below_which_heat_is_carried_cm-1": {"50%": 30, "90%": 112}, "percent_of_heat_by_frequency_cm-1": {"0 to 25": 37, "25 to 50": 37, "50 to 75": 7, "75 to 100": 7, "100 to 125": 4, "125 to 150": 2, "150 to 175": 1, "175 to 200": 0, "200 to 225": 2, "over 225": 3}, "percent_of_heat_by_branch": {"1": 27, "2": 22, "3": 20, "4": 4, "5": 2, "6": 2, "7 to 54": 24}, "modes_that_carry_the_most_heat": [{"branch": 1, "at": "q = (1/5, 0, −1/9)", "equivalent_wavevectors": 2, "frequency_cm-1": 14, "speed_km_per_s": 2.7, "lifetime_ps": 38, "percent_of_heat": 2.9}, {"branch": 3, "at": "q = (0, 0, 1/9)", "equivalent_wavevectors": 2, "frequency_cm-1": 22, "speed_km_per_s": 3.1, "lifetime_ps": 25, "percent_of_heat": 2.5}, {"branch": 3, "at": "q = (1/5, 0, −1/9)", "equivalent_wavevectors": 2, "frequency_cm-1": 21, "speed_km_per_s": 3.0, "lifetime_ps": 22, "percent_of_heat": 2.1}, {"branch": 3, "at": "q = (1/5, 0, 0)", "equivalent_wavevectors": 2, "frequency_cm-1": 22, "speed_km_per_s": 3.8, "lifetime_ps": 15, "percent_of_heat": 2.0}, {"branch": 1, "at": "q = (0, 0, 1/9)", "equivalent_wavevectors": 2, "frequency_cm-1": 15, "speed_km_per_s": 2.7, "lifetime_ps": 25, "percent_of_heat": 2.0}, {"branch": 3, "at": "q = (1/5, 1/5, −1/9)", "equivalent_wavevectors": 4, "frequency_cm-1": 29, "speed_km_per_s": 3.2, "lifetime_ps": 11, "percent_of_heat": 1.9}, {"branch": 2, "at": "q = (0, 1/5, 0)", "equivalent_wavevectors": 2, "frequency_cm-1": 14, "speed_km_per_s": 2.7, "lifetime_ps": 30, "percent_of_heat": 1.9}, {"branch": 2, "at": "q = (0, 1/5, 1/9)", "equivalent_wavevectors": 4, "frequency_cm-1": 21, "speed_km_per_s": 2.4, "lifetime_ps": 19, "percent_of_heat": 1.8}], "heat_capacity_weighted_anharmonic_linewidth_percent_of_frequency": 3.6, "that_linewidth_without_four_phonon_scattering_percent": 2.3, "cubic_forces_at_classical_thermal_displacements_percent_of_harmonic": 23, "four_phonon_percent_of_heat_carrying_phonons_scattering": 20, "tunnelling_percent_of_conductivity": 20}, "ground_state": {"method": "r²SCAN+rVV10", "program": "dft", "energy_above_hull_meV_per_atom": 54, "magnetic_order": "none"}, "notes_on_the_results": {"notes": ["The direction of the lowest principal value lies along b.", "The conductivity would be 25% higher without four-phonon scattering, and unchanged in the relaxation-time approximation.", "Our own correction for the longest sound waves, which phono3py's mesh samples poorly, gives 12% of the conductivity.", "The grains' walls are taken to scatter every phonon. The conductivity in grains includes 0.19 W/(m K) of tunnelling, which was calculated again with the walls' scattering added to the modes' widths. The values by axis within one grain include tunnelling.", "Tunnelling isn't calculated again for the mean values without four-phonon scattering and with one isotope of each element, but is held at 0.19 W/(m K).", "By the fitted force constants, the lowest optical mode at Γ is 38 cm⁻¹, with 86% of its kinetic energy on Se (38% on Se3 and 30% on Se1); and the lowest mode of the waves that double the cell, at q = (1/2, 1/2, 0), is 26 cm⁻¹, with 84% of its kinetic energy on Se (35% on Se3 and 29% on Se2). Under 40 cm⁻¹ the fit can be off by tens of cm⁻¹, and can hide a weak instability. A mode can be low because its atoms are heavy, so these shares needn't show which atom is held most loosely.", "A separate calculation of its harmonic spectrum, by frozen waves, found no imaginary mode at its own wavevectors."]}, "run_times": {"this_property": ["Drawing of randomly displaced supercells: 1 s on 4 vCPUs (Intel Xeon).", "r²SCAN+rVV10 single point, 82 runs: from 11 s (54 atoms, 4 k-points) to 55 s (90 atoms, 9 k-points) on 16 vCPUs (AMD EPYC), summing to 33 min.", "r²SCAN DFPT permittivity and Born charges with their ground state (18 atoms, 45 k-points, further k-points of its own for the field's response): 5 s on one H100 GPU.", "phono3py and FourPhonon, phonon Boltzmann transport with three-phonon scattering and randomly sampled four-phonon processes, after a fit of force constants to given forces (18 atoms, 450 three-phonon q-points): 5.6 min on 16 vCPUs (AMD EPYC).", "Together these used 10 vCPU-hours and 5 s of an H100."]}}